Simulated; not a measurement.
{"defect": "interstitial H", "place": "5.1 Å into the amorphous SiO₂ from interface 1, amorphous Al₂O₃ under amorphous SiO₂", "stack": "amorphous Al₂O₃ on amorphous SiO₂", "series": ["interstitial H in a stack of amorphous Al₂O₃ on amorphous SiO₂, by its depth at interface 1, amorphous Al₂O₃ under amorphous SiO₂"], "model": "The clean cell has 235 atoms and is 11.0 × 11.0 Å in the plane. It repeats 11 Å of amorphous Al₂O₃ and 13 Å of amorphous SiO₂, with no vacuum. The periodic stack has 11 Å of amorphous Al₂O₃ and 13 Å of amorphous SiO₂, with two abrupt interfaces and no hydrogen. Both glasses were melted and quenched together, with walls to keep their cations from mixing, on the learned potential NEP89, and then annealed on the learned potential PET-MAD, while a restraint kept the layers from polarising along the normal. This one was chosen from 8 that r²SCAN relaxed, by their energies, gaps, built-in fields and odd coordinations. r²SCAN aged it by keeping whichever of 140 local disturbances lowered it, and relaxed its atoms and its period at a fixed area. It is one model of many possible local structures.", "method": "Plane-wave PAW DFT in our DFT code, with waves that fade out about a cutoff of 510 eV and end at 561, the one k-point (¼, ¼, ¼) and 0.01 eV of Gaussian smearing. The meta-GGA r²SCAN and the screened hybrid HSE06 each relaxed all the atoms, at a fixed lattice. The learned potential PET-MAD, which knows no charge, relaxed 70 starts near this site and proposed 22 forms. Rough neutral single points, and then the relaxed states' orbitals, suggested which charges could be stable with the Fermi level between about -0.5 and 7.0 eV on HSE06's scale below. No charge past ±4 was tried, nor past ±2 in a cell that differs from the clean one only by an O atom or an added H. r²SCAN relaxed the likeliest forms, and some that were built by rule, with the charge +1, 0 or −1. In each charge that it held, it also relaxed any new form among the lowest two that another learned potential found from those forms and 32 or more distortions. That search had two rounds, whose starts and forms are counted together, repeats included. The second had more and other distortions, and handed up to twice as many forms to r²SCAN. HSE06 relaxed the lowest of them and further starts, with the charge +1, 0 or −1. Each charge's lowest state was then solved again, in every functional, with a free spin and a search for lower electronic states. A charge counts only if it stays at the defect. Its periodic images are removed by this study's own solution of Komsa and Pasquarello's model, with a Gaussian charge and a fitted dipole between layers of calculated permittivity, lined up at the far atoms. As a check, HSE06 relaxed each state again in a cell of twice the area, without that search. A layer's band edges are calculated apart, in the same functional on a k-mesh, and lined up by the potential at its inner atoms. They are the bulk material's, and lack a thin layer's confinement, though a monolayer's are those of the lone sheet. A crystal's have r²SCAN's shift from spin–orbit coupling, which nothing else has, and a glass's lie in the tails of its bands. No energy has vibrations or temperature.", "known_errors": "Against 10 measured levels of dangling bonds at Si and SiC under SiO₂, HSE06 was 0.58 eV off on average (28% of the gap). That failed our check, as it did no better between like cases than predicting no change. On Si its +1/0 levels were on average 0.31 eV too low (28%), and its 0/−1 levels 0.13 eV too high (12%). On SiC those of a C adatom over a second-layer C, which may not be the measured centre, were 2.01 eV too high (62%). Against 46 measured levels of main-group defects in bulk crystals, placed in the middle of such stacks' channels, HSE06 gave a value for 43, and was 0.13 eV off on average (7% of the gap). That missed our marks, but beat predicting no change between like cases. Against 24 measured levels of transition metals placed likewise, HSE06 was 0.18 eV off on average (13% of the gap). That passed our check. Against 9 measured levels in insulators, which are less surely assigned, HSE06 gave a value for 7, and was 0.54 eV off on average (8% of the insulator's calculated gap), mostly too low. That missed our marks, but beat predicting no change between like cases. Against 36 measured valence offsets at insulators, HSE06 was 0.73 eV off on average (36% of their size), mostly too low. That missed our marks, but beat predicting no change between like cases. HSE06's isotropic hyperfine couplings were a median of 22% from 9 measured ones. That missed our marks, but beat predicting no change between like cases. A 4×4 k-mesh moved r²SCAN's formation energies of seven defects by up to 0.03 eV (about 1%) in a stack on Si that is 12 Å wide, and a Si vacancy's by 0.18 eV (about 5%) in one of 11 Å. The search for forms had one round unless the method says two, and it can miss a lower one, above all in a glass. After one round, a harder search put some charge over 0.1 eV lower in r²SCAN in 18 of 70 random defects, by 0.55 eV on average (19% of those formation energies) and up to 1.3. After two, a third round did so in 8 of 50 others, by 0.47 eV on average (23% of those formation energies) and up to 1.0. A state with fewer than two unpaired electrons had our DFT code's light search for lower electronic states, and its standard one lowered none of 180 such states. In 139 defects, VASP's r²SCAN levels on the same structures differed by 0.02 eV on average (0.8% of the first layer's HSE06 gap).", "notes": ["In charge 0 the atoms ended in different forms in HSE06 and r²SCAN, so part of their difference is one of structure.", "The defect may have further levels in its own layer's wider gap, since a charge whose orbital lies in the bands of amorphous Al₂O₃ can't be kept on it here.", "In charge +1 it lies 2.3 Å into the amorphous SiO₂ from interface 1, amorphous Al₂O₃ under amorphous SiO₂.", "In charge −1 it lies 3.8 Å into the amorphous SiO₂ from interface 1, amorphous Al₂O₃ under amorphous SiO₂."], "conventions": "Edges, levels and orbitals count from each functional's own valence edge of amorphous Al₂O₃, where that layer comes nearest to the defect. A formation energy has the Fermi level there, and exchanges atoms with H₂ molecules. Atoms keep their numbers in the clean stack. The near atoms' places count from the defect's centre, with z across the layers. Each is at its periodic image nearest that, so a bond may cross the cell's edge. An IAO charge is an atom's charge in our DFT code's intrinsic atomic orbitals. A distortion includes any shift of whole layers against each other, which so small a cell can exaggerate.", "band_edges_eV": {"HSE06": {"amorphous Al₂O₃": {"valence": 0.0, "conduction": 5.44}, "amorphous SiO₂": {"valence": -0.51, "conduction": 6.96}}, "HISS": {"amorphous Al₂O₃": {"valence": 0.0, "conduction": 6.51}, "amorphous SiO₂": {"valence": -0.53, "conduction": 8.01}}, "TASK": {"amorphous Al₂O₃": {"valence": 0.0, "conduction": 6.12}, "amorphous SiO₂": {"valence": -0.56, "conduction": 7.93}}, "r²SCAN": {"amorphous Al₂O₃": {"valence": 0.0, "conduction": 4.37}, "amorphous SiO₂": {"valence": -0.5, "conduction": 5.86}}}, "lowest held charges as the Fermi level rises through the gap of amorphous Al₂O₃": {"HSE06": ["+1", "−1"], "HISS": ["+1", "−1"], "TASK": ["+1", "−1"], "r²SCAN": ["+1", "−1"]}, "charge_transition_levels": [{"charges": "+1/0", "eV": {"HSE06": 5.04, "HISS": 5.72, "TASK": 4.05, "r²SCAN": 4.09}, "against amorphous Al₂O₃": {"in the gap": ["HSE06", "HISS", "TASK", "r²SCAN"]}, "in_HSE06": {"both_charges_can_be_the_lowest": false, "mass_weighted_distortion_angstrom_root_u": 12.7, "note": "The two charges differ in their bonds, so the distortion and any relaxation energy include that rebonding, which may have a barrier.", "from the edges of amorphous Al₂O₃, eV": {"over_valence": 5.04, "under_conduction": 0.4}, "from the edges of amorphous SiO₂, eV": {"over_valence": 5.55, "under_conduction": 1.92}, "eV in a cell of twice the area": 5.0}}, {"charges": "+1/−1", "eV": {"HSE06": 3.74, "HISS": 4.46, "TASK": 2.65, "r²SCAN": 2.84}, "against amorphous Al₂O₃": {"in the gap": ["HSE06", "HISS", "TASK", "r²SCAN"]}, "in_HSE06": {"both_charges_can_be_the_lowest": true, "mass_weighted_distortion_angstrom_root_u": 16.4, "note": "The two charges differ in their bonds, so the distortion and any relaxation energy include that rebonding, which may have a barrier.", "from the edges of amorphous Al₂O₃, eV": {"over_valence": 3.74, "under_conduction": 1.7}, "from the edges of amorphous SiO₂, eV": {"over_valence": 4.25, "under_conduction": 3.22}, "eV in a cell of twice the area": 3.75}}, {"charges": "0/−1", "eV": {"HSE06": 2.43, "HISS": 3.19, "TASK": 1.25, "r²SCAN": 1.58}, "against amorphous Al₂O₃": {"in the gap": ["HSE06", "HISS", "TASK", "r²SCAN"]}, "in_HSE06": {"both_charges_can_be_the_lowest": false, "note": "The two charges differ in their bonds, so the distortion and any relaxation energy include that rebonding, which may have a barrier.", "from the edges of amorphous Al₂O₃, eV": {"over_valence": 2.43, "under_conduction": 3.01}, "from the edges of amorphous SiO₂, eV": {"over_valence": 2.95, "under_conduction": 4.53}, "eV in a cell of twice the area": 2.49}}], "U = E(q+1) + E(q−1) − 2E(q), in eV, by q": {"0": {"HSE06": -2.61, "HISS": -2.53, "TASK": -2.8, "r²SCAN": -2.51}}, "charge_states": [{"charge": "+1", "formation_energy_eV": {"HSE06": -2.77, "HISS": -3.46, "r²SCAN": -1.82}, "in_HSE06": {"net_spin_moment_mu_B": 0, "atoms": [{"atom": "H236", "bonds_angstrom": {"O124": 0.961}, "iao_charge": 0.4}, {"atom": "Al8", "bonds_angstrom": {"O116": 1.828, "O118": 1.847, "O207": 1.852, "O125": 1.859, "O77": 2.012}, "iao_charge": 1.33, "iao_charge_in_the_clean_stack": 1.31}, {"atom": "O178", "bonds_angstrom": {"Al52": 1.76, "Al4": 1.859, "Al13": 1.876}, "bond_angles_degrees": [82.3, 131.4, 145.1], "iao_charge": -0.91, "iao_charge_in_the_clean_stack": -0.91}, {"atom": "Al47", "bonds_angstrom": {"O179": 1.757, "O129": 1.781, "O200": 1.808, "O205": 1.819}, "bond_angles_degrees": [92.3, 97.1, 103.3, 105.4, 109.7, 144.1], "iao_charge": 1.38, "iao_charge_in_the_clean_stack": 1.35}, {"atom": "O116", "bonds_angstrom": {"Al52": 1.746, "Al8": 1.828, "Al9": 1.922}, "bond_angles_degrees": [100.4, 113.2, 120.4], "iao_charge": -0.89, "iao_charge_in_the_clean_stack": -0.86}, {"atom": "O124", "bonds_angstrom": {"H236": 0.961, "Si156": 1.606}, "bond_angles_degrees": [116.8], "iao_charge": -0.82, "iao_charge_in_the_clean_stack": -0.9}, {"atom": "Si162", "bonds_angstrom": {"O224": 1.582, "O57": 1.583, "O80": 1.599, "O128": 1.771}, "bond_angles_degrees": [100.6, 103.3, 105.6, 109.0, 109.7, 125.9], "iao_charge": 1.81, "iao_charge_in_the_clean_stack": 1.82}], "new_bonds_angstrom": {"Al13–O178": 1.88, "O124–H236": 0.96, "O128–Si162": 1.77}, "broken_bonds_angstrom": {"Al8–O178": 3.1, "Al47–O116": 2.85, "O124–Si162": 2.8}, "largest_move_of_a_host_atom_angstrom": {"within 5 Å": 1.18, "beyond": 0.55}, "included_correction_for_periodic_images_eV": 0.08, "near_atoms_angstrom": {"O203": [0.01, 0.34, -3.2], "O88": [1.32, -1.24, 2.66], "O232": [-1.76, 2.16, 1.72], "O235": [3.02, 0.46, 1.38], "O187": [-1.92, -1.53, 2.3], "O226": [-2.18, -0.91, -2.55], "Si160": [2.81, -1.02, 2.04], "Si148": [-1.59, 0.44, -3.23], "O103": [-2.2, 1.71, -2.41], "O127": [-3.5, 0.24, 1.14], "O104": [1.59, -1.81, -2.99], "O109": [0.21, 3.78, 0.7], "O195": [-0.62, -3.05, -2.33], "Si143": [-3.35, -1.29, 1.59], "O105": [2.97, -2.37, 1.07], "O108": [-3.41, -2.17, 0.26], "O77": [-2.02, 0.57, -4.81], "O124": [3.99, 2.24, -3.34], "Si156": [3.93, 0.8, -4.06], "H236": [4.8, 2.45, -2.87], "O207": [-1.11, 3.09, -5.5], "Al4": [0.71, 3.62, -5.35], "Al52": [0.86, 0.4, -6.58], "O178": [1.24, 2.09, -6.25], "Al8": [-1.83, 1.69, -6.47], "O80": [3.5, 5.01, -3.31], "O224": [2.83, 3.87, -5.54], "O116": [-0.72, 0.5, -7.31], "O129": [-3.3, -0.87, -6.61], "O118": [-3.66, 1.82, -6.25], "Si162": [3.99, 4.63, -4.79], "Al13": [2.36, 3.3, -7.14], "O57": [5.38, 3.97, -5.16], "O128": [4.11, -4.84, -5.66], "O125": [-2.02, 2.28, -8.22], "Al47": [-3.02, -0.8, -8.36], "Al9": [-0.93, 1.07, -9.14], "O179": [-3.91, 0.63, -8.86], "O205": [-1.76, -0.55, -9.65], "O200": [-4.08, -2.2, -8.81]}}, "change of HSE06's formation energy in a cell of twice the area, eV": 0.04, "higher_forms_without_the_electronic_search": {"r²SCAN": [{"eV_higher": 0.26, "net_spin_moment_mu_B": 0, "new_bonds_angstrom": {"O61–H236": 0.98}}, {"eV_higher": 0.38, "net_spin_moment_mu_B": 0, "new_bonds_angstrom": {"O222–H236": 0.98}}]}}, {"charge": "0", "formation_energy_eV": {"HSE06": 2.27, "HISS": 2.26, "r²SCAN": 2.27}, "in_HSE06": {"net_spin_moment_mu_B": 1, "atoms": [{"atom": "H236", "bonds_angstrom": {}, "iao_charge": 0.01}], "largest_move_of_a_host_atom_angstrom": {"within 5 Å": 0.01, "beyond": 0.01}, "hirshfeld_spins": {"H236": 0.9}, "hyperfine_couplings_MHz": [{"atom": "H236", "isotope": "H-1", "isotropic": 1453.6, "principal_values": [1453.1, 1453.6, 1454.1]}, {"atom": "O88", "isotope": "O-17", "isotropic": -2.7, "principal_values": [-4.1, -2.1, -2.1]}, {"atom": "O203", "isotope": "O-17", "isotropic": -2.4, "principal_values": [-3.8, -1.7, -1.6]}, {"atom": "Si160", "isotope": "Si-29", "isotropic": 0.2, "principal_values": [-0.5, 0.5, 0.5]}], "localised_orbitals": [{"eV": 0.05, "spin": "up", "filling": 1.0, "share_on_the_near_atoms": 0.98, "largest_shares": {"H236": 0.92}}, {"eV": 7.08, "spin": "down", "filling": 0.0, "share_on_the_near_atoms": 0.46, "largest_shares": {"H236": 0.22, "O105": 0.04, "O235": 0.03}}], "included_correction_for_periodic_images_eV": 0.0, "near_atoms_angstrom": {"H236": [0.0, 0.0, 0.0], "O203": [0.08, 0.33, -3.21], "O88": [1.31, -1.24, 2.68], "O232": [-1.81, 2.16, 1.76], "O235": [2.98, 0.48, 1.4], "O187": [-1.92, -1.53, 2.3], "O226": [-2.11, -0.85, -2.54], "Si160": [2.79, -1.01, 2.03], "Si148": [-1.52, 0.49, -3.26], "O127": [-3.52, 0.22, 1.15], "O103": [-2.15, 1.77, -2.5], "O109": [0.18, 3.75, 0.73], "O195": [-0.57, -3.04, -2.35], "O104": [1.62, -1.85, -3.02], "O105": [2.93, -2.35, 1.05], "Si143": [-3.35, -1.31, 1.58], "O108": [-3.4, -2.2, 0.26]}}, "change of HSE06's formation energy in a cell of twice the area, eV": 0.0}, {"charge": "−1", "formation_energy_eV": {"HSE06": 4.7, "HISS": 5.45, "r²SCAN": 3.85}, "in_HSE06": {"net_spin_moment_mu_B": 0, "atoms": [{"atom": "H236", "bonds_angstrom": {"Si164": 1.465}, "iao_charge": -0.18}, {"atom": "Al8", "bonds_angstrom": {"O207": 1.848, "O125": 1.848, "O178": 1.881, "O118": 1.885, "O116": 2.001}, "iao_charge": 1.33, "iao_charge_in_the_clean_stack": 1.31}, {"atom": "O77", "bonds_angstrom": {"Si148": 1.619, "Al22": 1.79}, "bond_angles_degrees": [118.1], "iao_charge": -0.93, "iao_charge_in_the_clean_stack": -0.9}, {"atom": "O86", "bonds_angstrom": {"Al52": 1.649, "Al6": 1.723}, "bond_angles_degrees": [135.1], "iao_charge": -0.97, "iao_charge_in_the_clean_stack": -0.89}, {"atom": "Si164", "bonds_angstrom": {"H236": 1.465, "O203": 1.617, "O166": 1.62, "O104": 1.627}, "bond_angles_degrees": [104.3, 106.6, 107.2, 110.1, 112.1, 116.6], "iao_charge": 1.58, "iao_charge_in_the_clean_stack": 1.82}], "new_bonds_angstrom": {"Si164–H236": 1.46}, "broken_bonds_angstrom": {"Al8–O77": 2.56, "O86–Si164": 3.68}, "largest_move_of_a_host_atom_angstrom": {"within 5 Å": 1.47, "beyond": 0.57}, "included_correction_for_periodic_images_eV": 0.06, "near_atoms_angstrom": {"O203": [-0.04, 0.38, -2.47], "H236": [2.15, 0.16, -1.32], "Si164": [1.44, -0.27, -2.52], "O88": [1.28, -1.25, 2.68], "O235": [2.95, 0.48, 1.42], "O226": [-2.16, -1.03, -2.31], "O232": [-1.85, 2.2, 1.69], "Si148": [-1.58, 0.38, -2.92], "O187": [-1.96, -1.52, 2.29], "O104": [1.51, -1.9, -2.55], "Si160": [2.77, -1.02, 2.04], "O103": [-2.4, 1.62, -2.23], "O127": [-3.55, 0.23, 1.12], "O109": [0.12, 3.79, 0.65], "O105": [2.91, -2.36, 1.07], "Si143": [-3.4, -1.29, 1.58], "O195": [-0.65, -3.25, -2.25], "O108": [-3.49, -2.24, 0.31], "O166": [2.09, 0.34, -3.88], "O77": [-1.8, 0.48, -4.52], "O86": [0.52, -1.4, -5.91], "Al22": [-3.47, 0.37, -5.15], "O178": [0.41, 1.73, -6.2], "O207": [-1.14, 3.35, -5.47], "Al52": [0.58, 0.04, -6.71], "Al6": [1.39, -2.89, -6.01], "Al8": [-1.41, 1.91, -6.6], "O118": [-3.27, 1.87, -6.3], "O116": [-1.04, 0.24, -7.62], "O125": [-1.67, 2.45, -8.35]}}, "change of HSE06's formation energy in a cell of twice the area, eV": 0.06, "higher_forms_without_the_electronic_search": {"r²SCAN": [{"eV_higher": 0.44, "net_spin_moment_mu_B": 0, "new_bonds_angstrom": {"Al52–O166": 1.77, "O121–Si156": 1.72, "Si164–H236": 1.46}, "broken_bonds_angstrom": {"Al52–O116": 2.99, "O86–Si164": 3.48, "Si156–O166": 2.77}}, {"eV_higher": 0.57, "net_spin_moment_mu_B": 0, "new_bonds_angstrom": {"Al2–O166": 1.98, "Al22–O54": 2.01, "Si164–H236": 1.48}, "broken_bonds_angstrom": {"Al30–O175": 2.47}}, {"eV_higher": 0.97, "net_spin_moment_mu_B": 0, "new_bonds_angstrom": {"Al11–O121": 1.93, "Al32–O118": 1.92, "Si150–H236": 1.52}}, {"eV_higher": 1.26, "net_spin_moment_mu_B": 0, "new_bonds_angstrom": {"Si138–H236": 1.5}}, {"eV_higher": 1.67, "net_spin_moment_mu_B": 0, "new_bonds_angstrom": {"Si147–H236": 1.49}}, {"eV_higher": 1.77, "net_spin_moment_mu_B": 0, "new_bonds_angstrom": {"Si146–H236": 1.47}}, {"eV_higher": 2.2, "net_spin_moment_mu_B": 0, "new_bonds_angstrom": {"Si131–H236": 1.54}}]}}], "agreement_of_the_functionals": {"formation_energies_of_one_sign": "3 of 3"}, "run_times": ["r²SCAN relaxation in our DFT code, 21 runs (235 to 236 atoms): 40 to 417 s each on 16 vCPUs (AMD EPYC, Intel Xeon, Intel Xeon 6975P-C).", "search of the defect's forms with the learned potential PET-MAD, 2 runs (236 atoms): 380 to 433 s each on 16 vCPUs (AMD EPYC).", "r²SCAN single point with a search for lower states in our DFT code, 4 runs (235 to 236 atoms): 67 to 151 s each on 16 vCPUs (AMD EPYC, Intel Xeon).", "r²SCAN rough single points on the proposed forms in our DFT code, 4 runs (236 atoms): 80 to 131 s each on 16 vCPUs (Intel Xeon).", "relaxations with a learned potential, and not DFT, 6 runs (236 atoms): 7 to 14 s each on one shared H100.", "HSE06 relaxation in our DFT code, 2 runs (235 to 470 atoms): 16 to 18 s each on one H200.", "HSE06 single point with a search for lower states in our DFT code (235 atoms): 25 s on one H200.", "HSE06 relaxation in our DFT code, 4 runs (236 atoms): 270 to 1,135 s each on 16 vCPUs (AMD EPYC, Intel Xeon, Intel Xeon 6975P-C).", "HSE06 single point with a search for lower states in our DFT code, 4 runs (236 atoms): 961 to 4,740 s each on 16 vCPUs (AMD EPYC, Intel Xeon, Intel Xeon 6975P-C).", "HISS single point with a search for lower states in our DFT code, 3 runs (236 atoms): 1,229 to 1,534 s each on 16 vCPUs (AMD EPYC 9755, Intel Xeon).", "HISS single point with a search for lower states in our DFT code (235 atoms): 36 s on one H200.", "TASK single point with a search for lower states in our DFT code, 4 runs (235 to 236 atoms): 71 to 513 s each on 16 vCPUs (AMD EPYC, Intel Xeon, Intel Xeon 6975P-C).", "HSE06 relaxation in our DFT code, 2 runs (471 atoms): 674 to 990 s each on 32 vCPUs (AMD EPYC, Intel Xeon).", "HSE06 relaxation in our DFT code (471 atoms): 1,132 s on 60 vCPUs (Intel Xeon)."]}